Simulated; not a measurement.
{"title": "Co-reactant's ligand exchange, on α-cristobalite SiO₂(101) with 4.9 single silanols per nm²: first Zr(NEtMe)₄ binds at O–H and loses NEtMe as HNEtMe; and in this step H₂O₂ replaces the grafted group's NEtMe with OOH, releasing HNEtMe", "sort": "co-reactant's ligand exchange", "process": "Steps of this sort occur in a co-reactant's half-cycle of atomic layer deposition. These molecules and this surface are one of many combinations that were calculated for comparison, and need not be a working process.", "equation": "O–Zr(NEtMe)₃* + H₂O₂ → O–Zr(NEtMe)₂(OOH)* + HNEtMe", "notation": "A star marks what is bound to the surface. The atoms before a grafted atom count the surface's hydrogens that its ligands have taken, and it may be bonded to more. NEtMe is ethylmethylamido.", "surface": "α-cristobalite SiO₂(101) with 4.9 single silanols per nm², carrying the product of O–H* + Zr(NEtMe)₄ → O–Zr(NEtMe)₃* + HNEtMe. Its Zr atom is bonded to one O and one OH of the face's own", "molecules": ["Zr(NEtMe)₄, tetrakis(ethylmethylamido)zirconium (TEMAZ)", "H₂O₂, hydrogen peroxide", "HNEtMe, ethylmethylamine"], "series": [{"series": "on α-cristobalite SiO₂(101) with 4.9 single silanols per nm²: first M(NEtMe)₄ binds at O–H and loses NEtMe as HNEtMe; and in this step H₂O₂ replaces the grafted group's NEtMe with OOH, releasing HNEtMe", "what_changes": "the central atom M", "here": "Zr"}, {"series": "on α-cristobalite SiO₂(101) with 4.9 single silanols per nm²: first ZrL₄ binds at O–H and loses L as HL; and in this step H₂O₂ replaces the grafted group's L with OOH, releasing HL", "what_changes": "the ligand L", "here": "NEtMe"}, {"series": "on α-cristobalite SiO₂(101) with 4.9 single silanols per nm²: first Zr(NEtMe)₄ binds at O–H and loses NEtMe as HNEtMe; and in this step HY replaces the grafted group's NEtMe with Y, releasing HNEtMe", "what_changes": "the molecule HY", "here": "H₂O₂"}], "method": {"slab": "The slab was cut from the bulk crystal, with two sheets of tetrahedra. Its lowest layers are held at the bulk's places, and their cut bonds are capped with H. Its top was annealed with the learned potential PET-MAD-S 1.6, and r²SCAN+rVV10 then chose among several forms. The cell has r²SCAN+rVV10's own lattice constants. For this record DFT relaxed all but the 40 held atoms of the slab's 148 (ZrSi₃₂C₉H₃₉N₃O₆₄), in a periodic cell of 12.86 by 12.86 Å at 99° (1.63 nm²) that is 27.5 Å high. Any DFT that went into making the slab beforehand, as for its lattice constants, was done in our DFT code, another plane-wave PAW code.", "dft": "Plane-wave PAW DFT in VASP 6.6.1, with a cutoff of 500 eV, the Γ point alone, Gaussian smearing of 0.01 eV and a dipole correction. Each gas is one molecule in a box, at the same cutoff. The PAW datasets are VASP's C_GW_new, H_GW, N_GW_new, O_GW_new, Si and Zr_sv_GW, whose projectors are applied in real space on slabs. Structures were converged on r²SCAN+rVV10's own forces, to 0.03 eV/Å unless a doubt says otherwise, by our optimiser, in which a learned potential only chooses the next point. Each energy is then a single point from a fresh start, with its total moment held at a whole number. Where a closed shell on a slab had orbitals that polarise easily, or a narrow gap, a start with opposed moments was tried too, and a triplet if that won, if the gap was narrow or, in r²SCAN+rVV10, if one atom had filled and empty levels close together. A molecule with a small gap was tried at other total moments. Other methods began from r²SCAN+rVV10's moments, and on a slab kept an open shell's total. The lowest state is given, and that search can miss a lower one. The values in HSE06-D3(BJ), rev-vdW-DF2 and RPBE are such single points on r²SCAN+rVV10's structures, and not those methods' own minima or saddles. RPBE has no dispersion term, so can put a state that dispersion binds, as it does a large adsorbed molecule, far too high. Short launches in RPBE start each run, seed its spins, and print the charges of r²SCAN+rVV10's orbitals, which they then hold still. Their energies and forces, of which VASP can warn, aren't used.", "search": "Paths were searched with the potential PET-MAD (PET-MAD-S 1.6, learned from r²SCAN without spin), with D3(BJ) added. From 8 choices of reacting atoms it relaxed 216 poses with the bonds half made, tried to climb from 32 of them to saddles, and drove the bonds from 20 other starts, and found 23 paths, repeats included. The choices were of these sorts: at the grafted Zr, with the molecule's hydrogen going straight to the NEtMe; at the grafted Zr, with the molecule's proton passed on by an OH bonded to one Si; at the grafted Zr, with the molecule's proton passed on by an OH bonded to one Si and one Zr. A second learned potential made 157 further searches for saddles and relaxed 200 poses of the adsorbed gas. The path that is given began as the second potential's proposal. 6 of the lowest paths were then tried in DFT. The record gives one that runs downhill from the gas if there is one, and otherwise the lowest, preferring those without side reactions. A lower path, or another reaction altogether, may exist. Any barrier between the gas and the path's start wasn't searched for in DFT.", "clusters": "A value “on a cluster” is the slab's in HSE06-D3(BJ), plus the named method's less HSE06-D3(BJ)'s on C3H23N3O5Si2Zr, which is cut from each structure around the reacting atoms, with H on its 11 cut bonds. A gas is its own cluster. Those runs are PySCF's, all-electron and scalar-relativistic (X2C), with density fitting and no counterpoise correction. The functionals are in x2c-TZVPPall with added diffuse functions, and the VV10 and rVV10 terms are evaluated on densities that were converged without them. Whatever the cluster leaves out, such as most of a molecule's binding by dispersion, stays the hybrid's. As a test of the cut, the change from r²SCAN+rVV10 to HSE06-D3(BJ) in the reaction energy differs by 0.03 eV between cluster and slab, or 6% of that value. In six other cases, ωB97M-V's values on a cluster lay a mean 0.07 eV (6%) from its values on the whole slab in our DFT code, mostly binding more, and 0.19 eV (25%) for one adsorption."}, "known_errors": ["This sort of step missed our check against measurements. Against 4 measured apparent activation energies, of silanes with silica's OH and of water with Al–CH₃, with zero-point terms added, r²SCAN+rVV10 was off by 0.27 eV on average (31% of their mean size), and too low in 2. On the same structures the error was 0.26 eV (30%) in HSE06-D3(BJ), 0.28 eV (33%) in rev-vdW-DF2, 0.48 eV (56%) in RPBE. Of 5 differences over 0.3 eV between those cases, r²SCAN+rVV10 had the right sign in 3, and was off by 0.45 eV (55%) on average. One reference was measured in supercritical CO₂, and one is our slope through two measured rates. No barrier of a metal precursor, or on a nitride, was checked. As a rough test of energies, one molecule's ligand exchanges in r²SCAN+rVV10 released this share of a whole cycle's measured heat, which includes the film's condensation: 72% for Al₂O₃. These checks, and any counts of repeated searches, are from calculations in our DFT code, another code. On our DFT code's structures for 81 cases, VASP's barriers and energies differed from that code's by a mean 0.016 eV in r²SCAN+rVV10 (1.4% of their mean size), by 0.009 eV or less in HSE06-D3(BJ) and RPBE (under 1%), and by 0.031 eV in rev-vdW-DF2 (3%). In the 38 quickest of 64 cases that were repeated whole, r²SCAN+rVV10's values differed by a median 0.013 eV (1%). But three of those searches ended with another path or site, and had values up to fourfold, or 1.5 eV, apart.", "In 97 random steps of this kind, searched with one potential, a second search with twice the tries found a path more than 0.1 eV lower, or one with no barrier, in 16, where barriers averaged 0.9 eV. Three slower ones hadn't ended, and neither search can find a mechanism that wasn't among its routes.", "In our DFT code, a finer k-mesh moved barriers and reaction energies by under 0.01 eV on average (under 1%), and by 0.17 eV at most.", "Energies are electronic ones, extrapolated to no smearing, with no zero-point, thermal or entropy terms and no spin–orbit coupling. They hold for this slab and coverage, and the slab's size wasn't varied for this case."], "doubts": ["Some of these results are doubtful; see the notes after them."], "reacting_bonds": {"site_and_mechanism": "at the grafted Zr, with the molecule's proton passed on by an OH bonded to one Si", "bonds_to_form": ["Zr112–O149", "H151–O105", "H109–N115"], "bonds_to_break": ["O149–H151", "O105–H109"], "bonds_free_to_break_or_stay": ["Zr112–N115"]}, "outcome": "No saddle was found, and the barrier is unknown. The path ran downhill, but from a shallow minimum 0.26 eV above the adsorbed complex, and the way there wasn't calculated. So from that complex this path needs at least that much.", "values": [{"quantity": "barrier", "definition": "No saddle was found, in r²SCAN+rVV10. The other methods didn't test that.", "eV": null}, {"quantity": "adsorption energy", "definition": "The energy of the adsorbed complex less that of the reactants apart. It's negative where the gas binds, before it reacts. Only places near the reacting sites were searched.", "eV": {"r²SCAN+rVV10": -0.99, "HSE06-D3(BJ)": -0.85, "rev-vdW-DF2": -0.89, "RPBE": -0.23, "ωB97M-V on a cluster": -0.81}, "agreement": "The slab's 3 methods with dispersion agree on the sign, and span 0.14 eV, or 14% of r²SCAN+rVV10's value. RPBE, without dispersion, has the same sign as r²SCAN+rVV10."}, {"quantity": "reaction energy", "definition": "The energy of the products apart less that of the reactants apart. It's negative where the step releases energy. The surface after was relaxed from this path's end, and may not be in its lowest form.", "eV": {"r²SCAN+rVV10": -0.55, "HSE06-D3(BJ)": -0.48, "rev-vdW-DF2": -0.52, "RPBE": -1.04, "ωB97M-V on a cluster": -0.48}, "agreement": "The slab's 3 methods with dispersion agree on the sign, and span 0.07 eV, or 13% of r²SCAN+rVV10's value. RPBE, without dispersion, has the same sign as r²SCAN+rVV10."}, {"quantity": "reaction energy to the lowest product found", "definition": "The same equation's energy, to the lowest product of a separate search over sites and conformers, which a learned potential proposed and DFT relaxed. No path to that product was calculated. This case's series take this value. Its route or site, before it relaxed: at the grafted Zr, with the molecule's proton passed on by an OH bonded to one Si. In it O97 is bonded to H151 and Si73; Zr112 is bonded to O98, N127, O149, N115, O150 and O104; O149 is bonded to O150 and Zr112; H151 is bonded to O97.", "eV": {"r²SCAN+rVV10": -1.07, "HSE06-D3(BJ)": -0.94, "rev-vdW-DF2": -1.02, "RPBE": -1.43}, "agreement": "The slab's 3 methods with dispersion agree on the sign, and span 0.13 eV, or 12% of r²SCAN+rVV10's value. RPBE, without dispersion, has the same sign as r²SCAN+rVV10."}, {"quantity": "reaction energy before anything leaves", "definition": "The energy of the path's end less that of the reactants apart.", "eV": {"r²SCAN+rVV10": -1.5, "HSE06-D3(BJ)": -1.35, "rev-vdW-DF2": -1.41, "RPBE": -0.89, "ωB97M-V on a cluster": -1.34}, "agreement": "The slab's 3 methods with dispersion agree on the sign, and span 0.15 eV, or 10% of r²SCAN+rVV10's value. RPBE, without dispersion, has the same sign as r²SCAN+rVV10."}, {"quantity": "desorption energy of what leaves", "definition": "The energy of the products apart less that of the path's end. It includes the surface's relaxation afterwards, and no barrier to it was searched for.", "eV": {"r²SCAN+rVV10": 0.96, "HSE06-D3(BJ)": 0.87, "rev-vdW-DF2": 0.89, "RPBE": -0.15, "ωB97M-V on a cluster": 0.86}, "agreement": "The slab's 3 methods with dispersion agree on the sign, and span 0.09 eV, or 9% of r²SCAN+rVV10's value. RPBE, without dispersion, has the opposite sign to r²SCAN+rVV10."}], "notes": ["DFT's first path began at -0.73 eV from the reactants apart in r²SCAN+rVV10, had no saddle, and left the barrier unknown. It then tried the proposed paths that have saddles. That gave a path whose saddles and end reach -0.42 eV, and whose last energy, with any further reactions, is -0.71 eV. It was less sound or not clearly better, so this record gives the first. The first's last energy is -0.55 eV.", "HSE06-D3(BJ)'s exact exchange is on VASP's coarser grid (PRECFOCK = Fast). "], "states": {"about": "All of these are r²SCAN+rVV10's, unless a key names another method. An atom's number is its place in the cell, and a bonded neighbour is any atom within about 1.3 times the sum of the covalent radii, which at a saddle can be a mere contact. Energies count from the surface before the step, with any arriving gas far away. Stiff vibrations are the harmonic ones above 1300 cm⁻¹, of the atoms around the reacting bonds alone. A slab's gap and edges are those of the whole thin slab at its k-points, surface states and underside included, so they aren't the material's own. Where a molecule has no bound empty level, its LUMO is a state of its box. The dipole is the whole cell's, and is positive where its positive end is on top. Bader's charges are from VASP's smooth valence density, in basins that critic2 found, and in tests lay up to 0.23 e from those of our DFT code (about 6% of Si's, and 10% of H's). ", "in_order": [{"state": "the surface before the step", "is": "a minimum", "lengths_Å": {"H109–N115": 1.68, "O105–H109": 1.03, "Zr112–N115": 2.14}, "stiff_vibrations_per_cm": [2527], "bonded_neighbours_Å": {"O105": "H109 1.03, Si82 1.61", "H109": "O105 1.03", "Zr112": "O98 2.01, O104 2.56, N127 2.05, N139 2.05, N115 2.14", "N115": "C116 1.46, C114 1.48, Zr112 2.14"}, "bader_charges_e": {"O105": -1.51, "H109": 0.64, "Zr112": 2.45, "N115": -1.29}, "gap_eV": {"r²SCAN+rVV10": 3.58, "HSE06-D3(BJ)": 4.36}, "band_edges_from_the_vacuum_eV": {"r²SCAN+rVV10": {"highest_filled": -4.76, "lowest_empty": -1.18}, "HSE06-D3(BJ)": {"highest_filled": -5.38, "lowest_empty": -1.03}}, "dipole_e_Å": 0.32}, {"state": "the arriving gas", "is": "a molecule of H₂O₂", "lengths_Å": {"O149–H151": 0.97}, "stiff_vibrations_per_cm": [1383, 3729], "bonded_neighbours_Å": {"O149": "H151 0.97, O150 1.45", "H151": "O149 0.97"}, "bader_charges_e": {"O149": -0.61, "H151": 0.61}, "homo_lumo_gap_eV": {"r²SCAN+rVV10": 5.93, "HSE06-D3(BJ)": 7.35}}, {"state": "the adsorbed complex", "is": "a minimum off the path, the lowest that was found with the gas whole, which may lie at another site", "energy_eV": -0.99, "lengths_Å": {"O149–H151": 0.98, "H152–N139": 1.63, "O149–H108": 1.68}, "stiff_vibrations_per_cm": [1473, 2818, 3429], "bonded_neighbours_Å": {"H108": "O104 1.00", "N139": "C140 1.46, C138 1.47, Zr112 2.14", "O149": "H151 0.98, O150 1.46", "H151": "O149 0.98", "H152": "O150 1.04"}, "bader_charges_e": {"H108": 0.68, "N139": -1.29, "O149": -0.7, "H151": 0.68, "H152": 0.63, "sum over the atoms from the gas": -0.05}, "gap_eV": {"r²SCAN+rVV10": 3.44, "HSE06-D3(BJ)": 4.42}, "dipole_e_Å": 0.46}, {"state": "the path's start", "is": "a minimum", "energy_eV": -0.73, "lengths_Å": {"Zr112–O149": 2.36, "H151–O105": 1.62, "H109–N115": 1.59, "O149–H151": 1.0, "O105–H109": 1.05, "Zr112–N115": 2.15}, "other_bonds_since_the_reactants": "O104–Zr112 parted"}, {"state": "the path's end", "is": "a minimum", "energy_eV": -1.5, "lengths_Å": {"Zr112–O149": 2.1, "H151–O105": 1.0, "H109–N115": 1.03, "O149–H151": 1.61, "O105–H109": 2.02, "Zr112–N115": 2.38}, "stiff_vibrations_per_cm": [1451, 3083, 3319], "bonded_neighbours_Å": {"O105": "H151 1.00, Si82 1.61", "H109": "N115 1.03", "Zr112": "O98 1.97, O149 2.10, N139 2.07, N127 2.14, N115 2.38", "N115": "H109 1.03, C116 1.48, C114 1.49, Zr112 2.38", "O149": "O150 1.45, Zr112 2.10", "H151": "O105 1.00"}, "bader_charges_e": {"O105": -1.52, "H109": 0.49, "Zr112": 2.48, "N115": -1.23, "O149": -0.7, "H151": 0.71}, "gap_eV": {"r²SCAN+rVV10": 3.61, "HSE06-D3(BJ)": 4.56}, "dipole_e_Å": 0.69, "other_bonds_since_the_reactants": "O104–Zr112 parted"}, {"state": "the surface after the step", "is": "a minimum", "lengths_Å": {"Zr112–O149": 2.07, "H151–O105": 0.99, "O149–H151": 1.73}, "stiff_vibrations_per_cm": [3339], "bonded_neighbours_Å": {"O105": "H151 0.99, Si82 1.65, Zr112 2.51", "Zr112": "N139 2.01, N127 2.08, O98 2.01, O149 2.07, O105 2.51", "O149": "O150 1.45, Zr112 2.07", "H151": "O105 0.99"}, "bader_charges_e": {"O105": -1.49, "Zr112": 2.46, "O149": -0.68, "H151": 0.68}, "gap_eV": {"r²SCAN+rVV10": 3.61, "HSE06-D3(BJ)": 4.68}, "band_edges_from_the_vacuum_eV": {"r²SCAN+rVV10": {"highest_filled": -5.35, "lowest_empty": -1.73}, "HSE06-D3(BJ)": {"highest_filled": -5.97, "lowest_empty": -1.29}}, "dipole_e_Å": 0.27, "other_bonds_since_the_reactants": "O105–Zr112 formed, and O104–Zr112 parted"}, {"state": "the leaving gas", "is": "a molecule of C₃H₉N", "lengths_Å": {"H109–N115": 1.02}, "stiff_vibrations_per_cm": [1469, 3464], "bonded_neighbours_Å": {"H109": "N115 1.02", "N115": "H109 1.02, C116 1.45, C114 1.45"}, "bader_charges_e": {"H109": 0.38, "N115": -1.13}, "homo_lumo_gap_eV": {"r²SCAN+rVV10": 5.1, "HSE06-D3(BJ)": 5.58}}]}, "structures": {"about": "Positions in Å of the reacting groups and the atoms that hold them, with the vacuum along +z. The slab is periodic in its plane, so two bonded atoms may be printed a cell apart. The minima and saddles are r²SCAN+rVV10's.", "the path's start": "Si82 3.42 2.79 12.82; O98 3.44 -1.52 13.90; O105 3.15 2.22 14.30; H109 3.74 1.67 14.97; Zr112 3.29 -1.04 15.80; C113 3.57 1.50 18.68; C114 3.48 1.84 17.20; N115 4.13 0.87 16.30; C116 5.59 0.95 16.37; H117 4.60 1.38 19.01; H118 3.03 0.57 18.90; H119 3.11 2.29 19.28; H120 2.42 1.92 16.92; H121 3.92 2.83 17.02; H122 5.94 1.95 16.07; H123 6.05 0.22 15.71; H124 5.97 0.77 17.39; N127 1.46 -1.65 16.75; N139 4.61 -2.28 16.74; O149 1.57 0.37 15.01; O150 0.51 0.62 15.99; H151 1.91 1.28 14.76; H152 0.72 -0.27 16.53", "the path's end": "Si82 3.42 2.81 12.81; O98 3.36 -1.56 13.94; O105 3.34 2.23 14.31; H109 4.53 1.24 15.60; Zr112 3.09 -1.11 15.84; C113 3.22 0.97 18.63; C114 3.84 1.67 17.44; N115 4.48 0.72 16.49; C116 5.85 0.37 16.90; H117 3.96 0.40 19.20; H118 2.42 0.29 18.31; H119 2.76 1.70 19.30; H120 3.07 2.21 16.89; H121 4.59 2.40 17.77; H122 6.46 1.27 17.01; H123 6.30 -0.29 16.16; H124 5.81 -0.16 17.86; N127 1.23 -1.78 16.67; N139 4.25 -2.39 16.98; O149 1.86 0.56 15.52; O150 0.54 0.66 16.10; H151 2.55 1.73 14.66; H152 0.53 -0.30 16.49"}, "notes_on_the_results": {"doubts": ["Another proposed path, which might be lower, came to nothing in DFT. Its hardest step came after the ligand was freed.", "One of the potential's lowest adsorbed complexes reacted as DFT relaxed it, by this step or another, so there may be a way with no barrier, or a deeper well before the saddle."]}, "run_times": ["search for the lowest product with the learned potential PET-MAD and D3(BJ), 2 runs (152 to 161 atoms): 765 to 1,404 s each on 16 vCPUs (AMD EPYC).", "first guesses at the step's saddles with the learned potential PET-MAD and D3(BJ), 2 runs (152 to 161 atoms): 846 to 1,081 s each on 16 vCPUs (AMD EPYC).", "relaxations with a learned potential, and not DFT, 3 runs (139 to 152 atoms): 52 to 67 s each on one shared H100.", "checks of the proposed structures with the learned potential PET-MAD and D3(BJ), 3 runs (152 to 161 atoms): 88 to 2,695 s each on 8 vCPUs (AMD EPYC).", "search for the step's paths with the learned potential PET-MAD and D3(BJ) (152 atoms): 10,609 s on 16 vCPUs (AMD EPYC).", "searches for saddles and their ends with a learned potential, and not DFT, 3 runs (152 atoms): 33 to 513 s each on one shared H100.", "single points of a molecule or a capped cluster in HSE06-D3(BJ), ωB97M-V, r²SCAN+rVV10, in a triple-zeta basis, in PySCF, 4 runs (24 to 37 atoms): 191 to 473 s each on 16 vCPUs (AMD EPYC, Intel Xeon).", "single points of a molecule or a capped cluster in HSE06-D3(BJ), ωB97M-V, r²SCAN+rVV10, in a triple-zeta basis, in PySCF, 2 runs (4 to 13 atoms): 15 to 47 s each on 8 vCPUs (AMD EPYC)."]}